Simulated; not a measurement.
{"material": "Hf0.5Zr0.5O2 with Mg on 3.12% of the cation sites and compensating vacancies on 1.56% of the O sites, as a (111) film at -1% biaxial strain", "series": ["Hf0.5Zr0.5O2 with 1 X on cation sites and 1 anion vacancy, in a cell of 32 formula units, as a (111) film at -1% strain: the element X changes", "Hf0.5Zr0.5O2 with 1 Mg on cation sites and 1 anion vacancy, in a cell of 32 formula units, as a (111) film: the strain changes", "Fluorite oxides with 1 Mg on cation sites and 1 anion vacancy, in a cell of 32 formula units, as a (111) film at -1% strain: the host changes"], "method": "Plane-wave PAW DFT in our DFT code, with static nuclei, in a neutral periodic cell of 32 formula units, Zr16Hf15MgO63. Structures were searched with the learned potential PET-MAD, which also proposed the steps, and relaxed on r²SCAN+rVV10's forces at the k-point (¼, ¼, ¼). Values in r²SCAN, PBEsol and LDA are each relaxed again in that functional, on its own lattice, and HSE06's are single points on the r²SCAN+rVV10 structures. Energies, gaps and charges are taken on four k-points that include Γ, after a search for lower electronic states, which also tries spin in the main method, and in the others if the gap is narrow. A gap is between the last filled and the first empty level there, a defect's included. The smooth cutoff is centred at 570 eV, or 510 eV in HSE06. The film is a bulk cell with no surfaces, whose plane is held at this strain from the same composition's stress-free polar phase (positive is tensile). It can stretch and shear out of that plane. The polar phase's long axis is a, its polar and spacer layers alternate along b, and its polar axis is c. Space groups are those of the pure oxides. Each phase was tested for a plateau by relaxing its atoms further, towards 0.001 eV/Å, and then its cell if they moved, and any fall of over 0.5 meV per formula unit was kept. The cations are in one fixed quasi-random arrangement. Coordinations are Hoppe's effective ones, with their weighted bond lengths. PET-MAD tried each compensating vacancy or guest anion on each site in turn, separately in each stress-free phase. The search for the tetragonal phase leans against forms in which Hf and Zr lose their eighth bond, and of two searches for a sevenfold phase, one that keeps it whole is preferred to one that half collapses. Each rival phase is clamped to the same plane, in the lowest of the orientations that fit it best. The polar phase has the film's named orientation, and is listed again in its own lowest one, which is the fair match for its rivals. Lattices are in the first one's axes. The orientations that are tried follow the pure phase's shape and symmetry, so with dopants or vacancies an untried one can lie lower. The other methods keep the main one's orientations, which needn't be their lowest, as the functionals differ in how far they favour a denser one. A phase that wasn't found may last in an orientation that fits less well. Two cells' levels are lined up by the mean electrostatic potential at their O atoms. There is no vibrational, surface or interface energy.", "known_errors": ["The checks against measurements give mean differences, for r²SCAN+rVV10 unless another method is named. Our marks were set beforehand. A value's is in brackets, and changes between compositions or stresses have to be within 50% of their size, with 80% going the right way.", "The polar phase's lattice constants, against measured ones of HfO2 with Ce, Y or Zr and of ZrO2: 0.6% off on 16 values (mark 1%). This met our marks.", "The HSE06 gap, against a film of Hf0.5Zr0.5O2: 6% too high on 1 value (mark 10%). This met our marks.", "The tetragonal phase's energy over the monoclinic's at 0 K, against the heats of that change in hot HfO2 and ZrO2: 28% too high on 2 values (mark 30%); the change is 98% off. This missed our marks.", "Whether the dopants with which one lab found a high remanent polarisation (Y, La, Sr, Ba, Nd, Sm and Er) favour polar over monoclinic HfO2, at 6.25%, more than those with a low one (Al, Ga, In, Mg, Co and Ni): 42 of 42 pairs go the right way. This met our marks. The order within either group wasn't tested.", "Which way HfO2's phases move with more Y, Sr, Ba, Mg or Ce, against experiment: 5 of 6 go the right way. This met our marks. The wrong one is Mg's.", "Other dopants weren't checked, nor the effects of vacancies or strain.", "VASP's r²SCAN+rVV10 differs by 6% on 23 energies (of 36 meV per formula unit on average).", "In undoped crystals, on 33 energies (of 47 meV per formula unit on average), the differences from the RPA are 6% for r²SCAN+rVV10, 33% for r²SCAN, 13% for PBEsol, 35% for LDA and 50% for HSE06.", "A doped cell's stress-free phases are searched twice, the second time harder. So a lower form may remain.", "Another quasi-random arrangement of the dopants changed 84 energies between phases by 24% on average, and 28 meV per formula unit at most."], "doubts": ["Some of these results are doubtful; see the notes after them."], "energy_over_the_polar_phase_meV_per_formula_unit": {"monoclinic (P2₁/c)": {"r²SCAN+rVV10": 31.5, "r²SCAN": 14.3, "PBEsol": 22.0, "LDA": 40.2, "HSE06": 1.7, "methods_agree_on_the_sign": "too close to tell"}, "antipolar orthorhombic (Pbca)": {"r²SCAN+rVV10": -16.5, "r²SCAN": -12.9, "PBEsol": -13.6, "LDA": -15.4, "HSE06": -10.9, "methods_agree_on_the_sign": "yes"}, "tetragonal (P4₂/nmc)": {"r²SCAN+rVV10": 31.6, "r²SCAN": 33.9, "PBEsol": 29.1, "LDA": 21.0, "HSE06": 29.9, "methods_agree_on_the_sign": "yes"}, "best-oriented polar": {"r²SCAN+rVV10": 0.0, "r²SCAN": 0.0, "PBEsol": 0.0, "LDA": 0.0, "HSE06": 0.0, "methods_agree_on_the_sign": "too close to tell"}}, "lowest_of_these": {"r²SCAN+rVV10": "antipolar", "r²SCAN": "antipolar", "PBEsol": "antipolar", "LDA": "antipolar", "HSE06": "antipolar"}, "changes": {"from": "Hf0.5Zr0.5O2 with Mg on 3.12% of the cation sites and compensating vacancies on 1.56% of the O sites, as a (111) film at 0% biaxial strain", "the monoclinic (P2₁/c) phase's energy over that of the polar phase in the film's named orientation, in meV per formula unit": {"r²SCAN+rVV10": -15.2, "r²SCAN": -14.3, "PBEsol": -15.3, "LDA": -17.7, "HSE06": -14.1, "methods_agree_on_the_sign": "yes", "note": "In the other case a cell that this rests on has partly collapsed towards another phase or variant."}, "the antipolar orthorhombic (Pbca) phase's energy over that of the polar phase in the film's named orientation, in meV per formula unit": {"r²SCAN+rVV10": -4.3, "r²SCAN": -4.3, "PBEsol": -3.9, "LDA": -3.8, "HSE06": -4.3, "methods_agree_on_the_sign": "yes"}, "the tetragonal (P4₂/nmc) phase's energy over that of the polar phase in the film's named orientation, in meV per formula unit": {"r²SCAN+rVV10": -6.6, "r²SCAN": -7.3, "PBEsol": -6.8, "LDA": -3.3, "HSE06": -9.9, "methods_agree_on_the_sign": "yes"}, "the best-oriented polar phase's energy over that of the polar phase in the film's named orientation, in meV per formula unit": {"r²SCAN+rVV10": 0.0, "r²SCAN": 0.0, "PBEsol": 0.0, "LDA": 0.0, "HSE06": 0.0, "methods_agree_on_the_sign": "too close to tell"}, "the polar phase's gap, in eV": {"r²SCAN+rVV10": 0.01, "r²SCAN": 0.01, "PBEsol": 0.02, "LDA": 0.01, "HSE06": 0.02, "methods_agree_on_the_sign": "too close to tell"}, "the polar phase's last filled and first empty levels, in eV": {"HSE06": [0.0, 0.02]}}, "phases": {"polar orthorhombic (Pca2₁)": {"search": "PET-MAD relaxed 17 starts, of which 17 kept this phase, and r²SCAN+rVV10 refined 1.", "r²SCAN+rVV10": {"a_b_c_A": [5.219, 5.028, 5.056], "angles_deg": [89.2, 89.3, 89.2], "volume_per_cation_site_A3": 33.16, "by_element": {"Mg": {"coordination": 5.5, "bond_A": 2.094, "bader_charge_e": 1.77}, "Hf": {"coordination": 6.7, "bond_A": 2.122, "bader_charge_e": 2.73}, "Zr": {"coordination": 6.7, "bond_A": 2.137, "bader_charge_e": 2.69}, "O": {"coordination": 3.4, "bond_A": 2.128, "bader_charge_e": -1.36}}, "mean_anion_shifts_from_fluorite_A": {"tetragonal_along_a": 0.34, "polar_along_c": 0.278, "antipolar_along_c": 0.276}, "mean_stress_in_the_plane_GPa": -3.5, "rms_shift_from_the_pure_phase_A": 0.08}, "r²SCAN": {"a_b_c_A": [5.235, 5.04, 5.071], "angles_deg": [89.2, 89.3, 89.2]}, "PBEsol": {"a_b_c_A": [5.212, 5.024, 5.05], "angles_deg": [89.2, 89.3, 89.2]}, "LDA": {"a_b_c_A": [5.166, 4.987, 5.008], "angles_deg": [89.2, 89.3, 89.2]}, "gap_eV": {"r²SCAN+rVV10": 4.11, "r²SCAN": 4.18, "PBEsol": 3.69, "LDA": 3.66, "HSE06": 5.27}, "lowest_sites_found": [{"what": "anion vacancy", "bonded_sites": ["Hf", "Mg", "Zr"], "nearest_dopant_A": 2.0}]}, "monoclinic (P2₁/c)": {"search": "PET-MAD relaxed 18 starts, of which 18 kept this phase, and r²SCAN+rVV10 refined 2.", "r²SCAN+rVV10": {"a_b_c_A": [5.055, 5.163, 5.359], "angles_deg": [84.5, 87.8, 89.6], "volume_per_cation_site_A3": 34.78, "by_element": {"Mg": {"coordination": 5.4, "bond_A": 2.101, "bader_charge_e": 1.77}, "Hf": {"coordination": 6.3, "bond_A": 2.113, "bader_charge_e": 2.73}, "Zr": {"coordination": 6.3, "bond_A": 2.126, "bader_charge_e": 2.69}, "O": {"coordination": 3.2, "bond_A": 2.123, "bader_charge_e": -1.36}}, "mean_stress_in_the_plane_GPa": 0.6}, "r²SCAN": {"a_b_c_A": [5.069, 5.178, 5.383], "angles_deg": [84.4, 87.7, 89.5]}, "PBEsol": {"a_b_c_A": [5.053, 5.161, 5.359], "angles_deg": [84.5, 87.6, 89.5]}, "LDA": {"a_b_c_A": [5.01, 5.117, 5.295], "angles_deg": [84.7, 87.8, 89.5]}, "gap_eV": {"r²SCAN+rVV10": 4.35, "r²SCAN": 4.41, "PBEsol": 3.94, "LDA": 3.92, "HSE06": 5.5}, "last_filled_and_first_empty_levels'_shifts_from_the_polar_phase_eV": {"HSE06": [-0.06, 0.18]}, "lowest_sites_found": [{"what": "anion vacancy", "bonded_sites": ["Hf", "Mg", "Zr"], "nearest_dopant_A": 2.1}]}, "antipolar orthorhombic (Pbca)": {"search": "PET-MAD relaxed 22 starts, of which 22 kept this phase, and r²SCAN+rVV10 refined 3.", "r²SCAN+rVV10": {"a_b_c_A": [5.222, 5.004, 5.059], "angles_deg": [89.4, 89.2, 89.4], "volume_per_cation_site_A3": 33.04, "by_element": {"Mg": {"coordination": 5.9, "bond_A": 2.12, "bader_charge_e": 1.77}, "Hf": {"coordination": 6.7, "bond_A": 2.123, "bader_charge_e": 2.72}, "Zr": {"coordination": 6.8, "bond_A": 2.144, "bader_charge_e": 2.69}, "O": {"coordination": 3.4, "bond_A": 2.131, "bader_charge_e": -1.36}}, "mean_stress_in_the_plane_GPa": -2.5}, "r²SCAN": {"a_b_c_A": [5.235, 5.017, 5.073], "angles_deg": [89.4, 89.3, 89.5]}, "PBEsol": {"a_b_c_A": [5.216, 4.998, 5.052], "angles_deg": [89.4, 89.2, 89.4]}, "LDA": {"a_b_c_A": [5.173, 4.96, 5.01], "angles_deg": [89.4, 89.2, 89.4]}, "gap_eV": {"r²SCAN+rVV10": 4.31, "r²SCAN": 4.36, "PBEsol": 3.84, "LDA": 3.82, "HSE06": 5.47}, "last_filled_and_first_empty_levels'_shifts_from_the_polar_phase_eV": {"HSE06": [-0.12, 0.08]}, "lowest_sites_found": [{"what": "anion vacancy", "bonded_sites": ["Hf", "Hf", "Mg"], "nearest_dopant_A": 2.0}]}, "tetragonal (P4₂/nmc)": {"search": "PET-MAD relaxed 19 starts, of which 17 kept this phase, and r²SCAN+rVV10 refined 1.", "r²SCAN+rVV10": {"a_b_c_A": [5.16, 5.076, 5.083], "angles_deg": [88.3, 89.7, 89.4], "volume_per_cation_site_A3": 33.27, "by_element": {"Mg": {"coordination": 4.8, "bond_A": 2.06, "bader_charge_e": 1.77}, "Hf": {"coordination": 6.6, "bond_A": 2.128, "bader_charge_e": 2.73}, "Zr": {"coordination": 6.7, "bond_A": 2.15, "bader_charge_e": 2.69}, "O": {"coordination": 3.4, "bond_A": 2.138, "bader_charge_e": -1.36}}, "mean_stress_in_the_plane_GPa": -0.6, "rms_shift_from_the_pure_phase_A": 0.23, "share_of_Hf_and_Zr_with_eight_bonds_of_those_that_vacancies_allow": 0.52}, "r²SCAN": {"a_b_c_A": [5.18, 5.088, 5.095], "angles_deg": [88.4, 89.7, 89.3]}, "PBEsol": {"a_b_c_A": [5.149, 5.072, 5.079], "angles_deg": [88.3, 89.7, 89.4]}, "LDA": {"a_b_c_A": [5.099, 5.028, 5.034], "angles_deg": [88.4, 89.8, 89.5]}, "gap_eV": {"r²SCAN+rVV10": 4.52, "r²SCAN": 4.52, "PBEsol": 4.02, "LDA": 4.07, "HSE06": 5.67}, "last_filled_and_first_empty_levels'_shifts_from_the_polar_phase_eV": {"HSE06": [-0.08, 0.32]}, "lowest_sites_found": [{"what": "anion vacancy", "bonded_sites": ["Hf", "Hf", "Mg", "Zr"], "nearest_dopant_A": 2.1}]}, "non-polar orthorhombic (Pbcn)": {"search": "PET-MAD relaxed 2 starts, of which 0 kept this phase, and r²SCAN+rVV10 refined 1.", "not_found": "In r²SCAN+rVV10 it relaxed to a structure nearer to the tetragonal phase. It ended 0.29 Å rms from the pure tetragonal phase, with 0 atoms over 0.7 Å from its sites, and 49% of the way to the monoclinic phase. That end lies at +57.3 meV per formula unit from the polar phase."}, "best-oriented polar": {"search": "PET-MAD relaxed 22 starts, of which 22 kept this phase, and r²SCAN+rVV10 refined 2.", "r²SCAN+rVV10": {"a_b_c_A": [5.219, 5.028, 5.056], "angles_deg": [89.2, 89.3, 89.2], "volume_per_cation_site_A3": 33.16, "by_element": {"Mg": {"coordination": 5.5, "bond_A": 2.094, "bader_charge_e": 1.77}, "Hf": {"coordination": 6.7, "bond_A": 2.122, "bader_charge_e": 2.73}, "Zr": {"coordination": 6.7, "bond_A": 2.137, "bader_charge_e": 2.69}, "O": {"coordination": 3.4, "bond_A": 2.128, "bader_charge_e": -1.36}}, "mean_stress_in_the_plane_GPa": -3.5}, "r²SCAN": {"a_b_c_A": [5.235, 5.04, 5.071], "angles_deg": [89.2, 89.3, 89.2]}, "PBEsol": {"a_b_c_A": [5.212, 5.024, 5.05], "angles_deg": [89.2, 89.3, 89.2]}, "LDA": {"a_b_c_A": [5.166, 4.987, 5.008], "angles_deg": [89.2, 89.3, 89.2]}, "gap_eV": {"r²SCAN+rVV10": 4.11, "r²SCAN": 4.18, "PBEsol": 3.69, "LDA": 3.66, "HSE06": 5.27}, "last_filled_and_first_empty_levels'_shifts_from_the_polar_phase_eV": {"HSE06": [0.0, 0.0]}}}, "r²SCAN+rVV10_structure_of_the_polar_phase": {"cell_A": [[10.437, 0.081, 0.064], [0.06, 10.056, 0.064], [0.06, 0.081, 10.112]], "fractional_positions": {"Mg": "0.0296 0.0303 0.0151", "Hf": "0.0166 0.0083 0.4975; 0.9849 0.2384 0.7496; 0.0169 0.5044 0.4968; 0.9853 0.7446 0.2507; 0.2666 0.2394 0.5003; 0.2678 0.7416 0.4994; 0.4835 0.2409 0.2499; 0.4839 0.2390 0.7478; 0.5104 0.5044 0.0023; 0.5157 0.5066 0.5019; 0.4812 0.7407 0.2507; 0.7382 0.0119 0.7486; 0.7701 0.2375 0.9976; 0.7673 0.2396 0.4994; 0.7480 0.7359 0.0114", "Zr": "0.9856 0.2403 0.2469; 0.0129 0.5118 0.0008; 0.9886 0.7352 0.7325; 0.2327 0.0095 0.2501; 0.2284 0.0098 0.7549; 0.2655 0.2414 0.9979; 0.2343 0.5104 0.2483; 0.2350 0.5067 0.7511; 0.2614 0.7473 0.9977; 0.5175 0.0092 0.9991; 0.5166 0.0090 0.4991; 0.4828 0.7422 0.7489; 0.7395 0.0121 0.2449; 0.7351 0.5044 0.2537; 0.7344 0.5062 0.7548; 0.7637 0.7411 0.5004", "O": "0.1367 0.1513 0.1290; 0.1180 0.1473 0.3780; 0.1309 0.1436 0.6242; 0.1231 0.1580 0.8739; 0.0642 0.4158 0.1822; 0.1841 0.4096 0.4307; 0.0661 0.4104 0.6803; 0.1848 0.4176 0.9360; 0.1289 0.6503 0.1238; 0.1179 0.6464 0.3750; 0.1337 0.6422 0.6203; 0.1107 0.6487 0.8721; 0.0671 0.9138 0.1934; 0.1861 0.9121 0.4357; 0.0631 0.9108 0.6792; 0.1637 0.9076 0.9284; 0.3862 0.1060 0.1249; 0.3681 0.1068 0.3751; 0.3828 0.1057 0.6254; 0.3691 0.1038 0.8746; 0.3179 0.3413 0.1809; 0.4347 0.3393 0.4329; 0.3160 0.3382 0.6804; 0.4348 0.3398 0.9269; 0.3813 0.6068 0.1258; 0.3673 0.6054 0.3759; 0.3834 0.6053 0.6252; 0.3631 0.6075 0.8762; 0.3180 0.8410 0.1793; 0.4349 0.8399 0.4301; 0.3134 0.8387 0.6813; 0.4322 0.8435 0.9297; 0.6333 0.1461 0.1232; 0.6195 0.1468 0.3735; 0.6326 0.1461 0.6239; 0.6193 0.1457 0.8738; 0.5649 0.4098 0.1834; 0.6833 0.4100 0.4342; 0.5666 0.4111 0.6845; 0.6847 0.4136 0.9362; 0.6261 0.6406 0.1305; 0.6151 0.6453 0.3782; 0.6336 0.6430 0.6289; 0.6101 0.6437 0.8812; 0.5728 0.9047 0.1761; 0.6857 0.9106 0.4270; 0.5689 0.9113 0.6814; 0.6959 0.9094 0.9285; 0.8842 0.1098 0.1226; 0.8689 0.1047 0.3742; 0.8833 0.1053 0.6225; 0.8689 0.1059 0.8713; 0.8161 0.3399 0.1774; 0.9319 0.3404 0.4296; 0.8143 0.3382 0.6798; 0.9297 0.3497 0.9228; 0.8778 0.6071 0.1259; 0.8671 0.6064 0.3758; 0.8837 0.6001 0.6250; 0.8657 0.6389 0.8783; 0.8229 0.8429 0.1677; 0.9350 0.8381 0.4334; 0.8191 0.8405 0.6824"}}, "notes_on_the_results": {"doubts": ["The cell that is listed as the monoclinic phase is strongly distorted, and lies 37% of the way to the tetragonal phase.", "The cell that is listed as tetragonal is so only on average. It has distorted with the cell's own period, and only 52% of the Hf and Zr that could have eight bonds keep them. An undistorted tetragonal phase would lie higher."]}, "run_times": ["one phase's search with PET-MAD, and its r²SCAN+rVV10 relaxations in our DFT code, 10 runs (95 atoms): 523 to 2,620 s each on 4 vCPUs (AMD EPYC).", "tighter r²SCAN+rVV10 relaxations of the phases in our DFT code, 6 runs (95 atoms): 86 to 164 s each on 8 vCPUs (AMD EPYC, Intel Xeon).", "one phase's r²SCAN+rVV10 relaxations in our DFT code as a clamped film, with starts and steps from PET-MAD, 6 runs (95 atoms): 161 to 358 s each on 8 vCPUs (AMD EPYC, Intel Xeon).", "r²SCAN+rVV10 single points in our DFT code, with a search for lower electronic states and Bader charges (95 atoms): 1,762 s on 8 vCPUs (AMD EPYC).", "the phases, bands and saddle relaxed again in r²SCAN, in our DFT code, with steps from PET-MAD (95 atoms): 4,030 s on 8 vCPUs (Intel Xeon).", "tighter r²SCAN relaxations of the phases in our DFT code (95 atoms): 775 s on 8 vCPUs (Intel Xeon).", "r²SCAN single points in our DFT code, with a search for lower electronic states (95 atoms): 619 s on 8 vCPUs (AMD EPYC).", "the phases, bands and saddle relaxed again in PBEsol, in our DFT code, with steps from PET-MAD (95 atoms): 3,159 s on 8 vCPUs (Intel Xeon).", "tighter PBEsol relaxations of the phases in our DFT code (95 atoms): 392 s on 8 vCPUs (Intel Xeon).", "PBEsol single points in our DFT code, with a search for lower electronic states (95 atoms): 220 s on 8 vCPUs (AMD EPYC).", "the phases, bands and saddle relaxed again in LDA, in our DFT code, with steps from PET-MAD (95 atoms): 2,475 s on 8 vCPUs (Intel Xeon).", "tighter LDA relaxations of the phases in our DFT code (95 atoms): 288 s on 8 vCPUs (Intel Xeon).", "LDA single points in our DFT code, with a search for lower electronic states (95 atoms): 214 s on 8 vCPUs (Intel Xeon).", "HSE06 single points in our DFT code, with a search for lower electronic states (95 atoms): 4,094 s on 16 vCPUs (Intel Xeon)."]}